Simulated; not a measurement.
{"formula": "Rb2TbScTe4", "space_group": "P2/m", "property": "point defect", "of": {"defect": "Rb vacancy", "site": ["Rb", "1a", 0, 0, 0]}, "method": {"name": "DD-RSH-CAM supercell at one k-point, with the atoms held where r²SCAN+rVV10 left them after a search in PBEsol, and corrected for its size", "program": "VASP 6.6.1, with our DFT code for the band gap and the permittivities, and pydefect 0.10.1 for the correction"}, "notes": ["The remaining notes are on the crystal's structure and ground state.", "Tb is calculated as trivalent, with its 4f electrons held in the core, so their moment and levels are left out. Its PAW file is pslibrary's, regenerated with an added f projector that was set by agreement with VASP.", "The gap in r²SCAN+rVV10 is typically 20 to 30% too narrow, by our tests."], "caution": "Some of these results are doubtful; see the notes after them.", "structure": {"cell": {"a": 7.626, "b": 4.399, "c": 8.792, "beta": 106.77}, "sites": [["Rb", "1a", 0, 0, 0], ["Rb", "1e", 0.5, 0.5, 0], ["Tb", "1f", 0, 0.5, 0.5], ["Sc", "1g", 0.5, 0, 0.5], ["Te", "2m", 0.2438, 0, 0.6996], ["Te", "2n", 0.2789, 0.5, 0.3059]], "relaxed_in": "r²SCAN+rVV10", "starting_structure": "a calculated one from the Alexandria database"}, "values": {"host_band_gap_eV": 2.11, "stable_charges": [0, -1], "further_charges_may_be_stable": true, "transition_levels": [{"charges": "0/-1", "above_valence_band_eV": 0.1, "below_conduction_band_eV": 2.0}]}, "ground_state": {"method": "r²SCAN+rVV10", "program": "our DFT code", "energy_above_hull_meV_per_atom": 8, "magnetic_order_without_4f_moments": "none"}, "notes_on_the_results": {"notes": ["Charges from +1 to −1 were calculated, in a supercell of 48 atoms whose images lie 9.8 Å apart. There, at one mean-value k-point, away from Γ, VASP relaxed six defect structures with PBEsol, and then, with r²SCAN+rVV10, the best at each charge that the defect held. A relaxation stops, often at its first step in the second functional, once it is predicted to gain under 4 meV more in the first or 8 meV in the second, and that gain is counted. One that runs out of steps may have up to 50 meV left. The size correction (after Kumagai and Oba) uses a static permittivity of 7.8 to 15.7 by axis. Of two sites it is on the one that is lowest at a charge of −1, by 0.03 eV in PBEsol. Its other charges were started only there, and on another site its levels may differ.", "VASP then ran DD-RSH-CAM on two of the defect's structures and on the perfect cell, with the atoms held. Those are the states that were stable in r²SCAN or might become so, and the hybrid hasn't tested any other charge. The valence-band top is the perfect cell's highest level, moved by r²SCAN's step from its k-point to the true top, and the gap of 2.1 eV is DD-RSH-CAM's by our DFT code. Spin–orbit coupling is left out, and may narrow that gap by up to a few tenths of an eV. The 4f electrons of Tb are held in the core, so any band edge, level or trapping that they would bring is left out. DD-RSH-CAM's share of exact exchange falls from 100% at short range to 16% at long range, which is the inverse of the crystal's electronic permittivity, and is half way between at 0.4 Å.", "As the Fermi level rises through the gap, the defect's charge goes from 0 to −1. (0/−1) lies 0.10 eV above the valence-band top and 2.00 eV below the conduction-band bottom. No positive state was found to be stable in the gap (but no starting structure put a second hole into the first one's distortion).", "Counting from the valence-band top, the study from r²SCAN+rVV10's energies, in HSE06's gap of 1.7 eV, has (0/−1) at 0.08 eV. That puts (0/−1) 1.64 eV below HSE06's conduction-band bottom. That study's energy at a charge of 0 isn't plain r²SCAN's, whose self-interaction tends to spread a carrier. The trapped hole's energy is taken from its orbital, as calculated in the same structure without that carrier.", "At a charge of −1, its 6 nearest Te (at first 3.64 Å away) move by under 0.05 Å on average, and its 6 nearest Rb (at first 4.40 Å away) move about 0.15 Å inwards. At a charge of 0, with one unpaired electron and 75% of the atoms' spin on two Te, its 6 nearest Te (at first 3.64 Å away) move by up to 0.3 Å outwards, and its 6 nearest Rb (at first 4.40 Å away) move about 0.15 Å inwards."], "on_the_method": {"known_error": "This sort of defect wasn't checked systematically, but donors' levels deeper than 0.1 eV were 0.4 eV from measured ones on average, and anion vacancies' 0.2 eV."}}, "run_times": {"this_property": ["Our DFT code, r²SCAN DFPT permittivity and Born charges with their ground state (8 atoms, 80 k-points, 384-point k-mesh for the field's response in a reduced basis, 672-point k-mesh for the sum of the electric susceptibility): 7.1 min on 16 vCPUs (Intel Xeon).", "Our DFT code, RPA@r²SCAN dielectric matrix at one q-point with its ground state (8 atoms, 2 k-points, 1,178 empty bands, 150 eV screening cutoff): 37 s on 16 vCPUs (Intel Xeon).", "Our DFT code, DD-RSH-CAM single point (8 atoms, 48 k-points): 1.9 min on 16 vCPUs (Intel Xeon).", "Our DFT code, DD-RSH-CAM's screened stand-in single point with band energies (8 atoms, 48 k-points, bands at 1 k-point): 2.4 min on 16 vCPUs (Intel Xeon).", "Our DFT code, r²SCAN single point, 2 runs (8 atoms): 7 s (36 k-points) and 17 s (140 k-points) on 4 vCPUs (Intel Xeon).", "Our DFT code, r²SCAN single point with band energies (8 atoms, 36 k-points, bands at 96 k-points): 14 s on 16 vCPUs (Intel Xeon).", "Our DFT code, r²SCAN single point with band energies, 2 runs (8 atoms): 12 s (36 k-points, bands at 21 k-points) and 13 s (72 k-points, bands at 4 k-points) on 4 vCPUs (Intel Xeon).", "Our DFT code, HSE06 single point with band energies (8 atoms, 48 k-points, bands at 1 k-point): 1.9 min on 16 vCPUs (Intel Xeon).", "Our DFT code, r²SCAN DFPT Γ-point phonons, permittivity and Born charges with their ground state (8 atoms, 80 k-points, 384-point k-mesh for the field's response in a reduced basis, 672-point k-mesh for the sum of the electric susceptibility): 9.0 min on 16 vCPUs (Intel Xeon).", "pydefect, finite-size charge corrections, 9 runs: 2 to 4 s each on 4 vCPUs (AMD EPYC), summing to 25 s.", "Its runs, timed or not, include those on the perfect crystal, and the semilocal search for the defect's structures."]}}